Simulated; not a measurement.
{"formula": "C16H15ClN2OS", "space_group": "P-1", "property": "refractive index and optical absorption", "method": {"name": "r²SCAN+rVV10 by independent particles, moved to HSE06's gap, without excitons, local fields, phonons or spin–orbit coupling", "program": "dft", "known_error": "In our tests on three crystals of molecules or rare-gas atoms the refractive index was 6 to 9% too high, partly because their relaxed cells are denser than the measured ones."}, "notes": ["Local fields, which are strong in a molecule or a molecular ion, would lower the index most along its bonds, and can halve the birefringence, though they hardly changed a carbonate's.", "The onsets rest on HSE06's gap, which is too narrow in such crystals, and leave out excitons, which lower a real edge and so take back much of that error, or reverse it. In our two tests, that gap lay 0.3 and 0.4 eV above the measured edge of absorption.", "Coordinates of k are in the reciprocal axes of the conventional cell.", "The remaining notes are on the crystal's structure and ground state.", "In a crystal of molecules, the gap in r²SCAN+rVV10 was typically 35 to 45% narrower than by G₀W₀ in our tests."], "values": {"refractive_index_at_long_wavelengths": 1.81, "electronic_permittivity": 3.27, "refractive_index_at_589_nm": 1.87, "refractive_index_at_589_nm_by_polarisation": {"at 40° from b": 1.67, "at 27° from c": 1.94, "at 53° from b": 1.97}, "birefringence_at_long_wavelengths": 0.261, "birefringence_at_589_nm": 0.295, "abbe_number": 18, "onset_of_direct_absorption_at_1_per_μm_eV": 3.66, "onset_above_band_gap_eV": 0.23, "onset_of_direct_absorption_at_10_per_μm_eV": 3.89, "direct_absorption_at_589_nm_per_μm": 0, "efficiency_of_an_ideal_solar_cell_0.5_μm_thick_by_direct_absorption_percent": 0.7}, "structure": {"cell": {"a": 8.015, "b": 8.974, "c": 10.453, "alpha": 93.72, "beta": 93.21, "gamma": 100.23}, "sites": [["C", "2i", 0.0118, 0.3002, 0.0123], ["C", "2i", 0.0499, 0.0658, 0.8309], ["C", "2i", 0.0719, 0.9414, 0.7347], ["C", "2i", 0.1104, 0.9156, 0.1315], ["C", "2i", 0.1191, 0.4052, 0.6635], ["C", "2i", 0.1245, 0.3765, 0.5316], ["C", "2i", 0.1305, 0.8001, 0.0414], ["C", "2i", 0.172, 0.2849, 0.9751], ["C", "2i", 0.1929, 0.1695, 0.8849], ["C", "2i", 0.2272, 0.528, 0.7282], ["C", "2i", 0.2397, 0.4726, 0.4661], ["C", "2i", 0.3299, 0.0205, 0.3006], ["C", "2i", 0.3408, 0.6249, 0.6611], ["C", "2i", 0.3489, 0.5959, 0.5289], ["C", "2i", 0.3668, 0.1569, 0.8444], ["C", "2i", 0.4568, 0.7523, 0.7352], ["H", "2i", -0.0014, 0.3904, 0.0828], ["H", "2i", 0.0425, 0.145, 0.281], ["H", "2i", 0.0281, 0.331, 0.7142], ["H", "2i", 0.0393, 0.2813, 0.4807], ["H", "2i", 0.1033, 0.9863, 0.6423], ["H", "2i", 0.1758, 0.8862, 0.7673], ["H", "2i", 0.2263, 0.5501, 0.8311], ["H", "2i", 0.2569, 0.79, 0.0141], ["H", "2i", 0.2837, 0.3637, 0.0162], ["H", "2i", 0.3216, 0.0953, 0.1243], ["H", "2i", 0.3704, 0.151, 0.7397], ["H", "2i", 0.4058, 0.0533, 0.876], ["H", "2i", 0.4397, 0.665, 0.4745], ["H", "2i", 0.461, 0.2535, 0.8851], ["H", "2i", 0.4764, 0.8751, 0.5741], ["O", "2i", 0.4857, 0.7545, 0.8522], ["N", "2i", 0.2596, 0.0189, 0.1818], ["N", "2i", 0.4691, 0.1334, 0.3365], ["S", "2i", 0.2586, 0.8986, 0.4084], ["Cl", "2i", 0.248, 0.4396, 0.3014]], "relaxed_in": "r²SCAN+rVV10", "starting_structure": "a measured one from the Crystallography Open Database"}, "ground_state": {"method": "r²SCAN+rVV10", "program": "dft", "energy_above_hull_meV_per_atom": 199, "magnetic_order": "none"}, "notes_on_the_results": {"notes": ["Every transition is moved up by 0.83 eV, which makes the least direct gap 3.44 eV, as in HSE06. That is also its band gap.", "The transition across r²SCAN+rVV10's least direct gap, at the zone-boundary point k = (−0.5, 0.5, 0.5), is forbidden or nearly so: its Kane energy 2|p|²/m is under 0.01 eV. The first transition at that point whose mean Kane energy is 1 eV or more lies 1.39 eV higher.", "Some polarisation reaches 1 per μm at 3.65 eV, and at 3.94 eV all of them do, a spread of 0.29 eV. The first polarisation lies at 46° from b and the last at 17° from a, 74° apart.", "Up to 10 eV, the mean ε₂, smoothed by 0.1 eV, has peaks of 1.2 at 4.0 eV, 1.2 at 4.4 eV and 4.8 at 5.9 eV.", "The remaining notes are on the crystal's structure and ground state.", "Its volume ends 6% smaller than in the measured structure from which it began. The calculation leaves out thermal and zero-point expansion."]}, "run_times": {"this_property": ["HSE06 single point with band energies (72 atoms, 12 k-points, bands at 6 k-points): 48 s on 32 vCPUs (Intel Xeon).", "r²SCAN+rVV10 single point with independent-particle optics (72 atoms, 30 k-points, 284 bands, k·p interpolation between the k-points): 42 s on 16 vCPUs (AMD EPYC).", "r²SCAN+rVV10 single point with independent-particle optics (72 atoms, 30 k-points, 1 k-point for the optics, 102 empty bands): 29 s on 16 vCPUs (AMD EPYC).", "Together these used 45 vCPU-minutes."]}}